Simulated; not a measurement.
{"material": "amorphous Hf₃₀Sr₂₉Al₂₁Ti₂₀ oxide", "family": "amorphous high-κ oxides", "design": {"base": "Al", "second": "Hf", "second_percent": 30, "third": "Sr", "third_percent": 29, "fourth": "Ti", "fourth_percent": 20, "nitrogen": 0}, "nominal_atomic_percent": {"Al": 8.06, "Hf": 11.52, "O": 61.61, "Sr": 11.13, "Ti": 7.68}, "method": "One cell of this glass, which learned potentials quenched from the melt and DFT then relaxed. One cell's values scatter about the glass's. Springs kept the hot anions from pairing. So fast a quench leaves more disorder than a real glass has, and the composition may really crystallise or unmix. VASP then calculated the cells in r²SCAN+rVV10 at one k-point, without spin. A cell counts as relaxed if no force is over 0.15 eV/Å. A learned potential proposes how the ions follow a strain or a field, and directions in which it slides are pinned. That can leave one cell's modulus a fifth too high. The moduli are Voigt's averages, an upper bound. Neighbours are counted within 1.32 times the cation's usual distance to its three nearest anions, and their means are over the cations. The mean bond length averages each kind of bond's median. The formation energy is from the elements' crystals and molecules, whose runs had their own cutoff and k-meshes, with no correction. The electrons' responses are plain r²SCAN's. The spectrum is of independent electrons on a finer mesh, with the empty bands raised by HSE06's shift. Tauc's line is fitted where α is 30,000 to 200,000 per cm, and no gap is given where it ends well below the cells' lowest transitions. The index is at 633 nm, from ε∞ in a finite field, with that spectrum's dispersion.", "check_against_measurements": {"summary": "Against measurements on dense films and bulk glasses of oxides and oxynitrides, this method's mean error, and its root-mean-square error in a change, were: density 1% low and 5% (45 cases); Young's modulus 18% low and 21% (29 cases); index 1% high and 3% (34 cases); dielectric constant κ 3% low and 37% (76 cases); Tauc gap 13% low and 23% (31 cases, and 1 with no value). Over amorphous materials of all sorts, they were 1% high and 2% for 50 bond lengths, and 1% high and 13% for 53 coordination numbers. No formation energy or thermal conductivity was compared.", "properties": {"density": {"bar": "met", "least_change_taken_as_resolved": "12%"}, "Young's modulus": {"bar": "missed, with an error in a change of 21% (23% among films), against a bar of 11% and 64% for predicting no change", "least_change_taken_as_resolved": "26%"}, "refractive index": {"bar": "missed, with an error in a change of 4.1% among films, against a bar of 3.5% and 19% for predicting no change", "least_change_taken_as_resolved": "7%"}, "dielectric constant κ": {"bar": "missed, with an error in a change of 37% (45% among films), against a bar of 15% and 90% for predicting no change", "least_change_taken_as_resolved": "57%"}, "Tauc gap": {"bar": "missed, with an error in a change of 23%, against a bar of 9% and 39% for predicting no change", "least_change_taken_as_resolved": "26%"}, "mean bond length": {"bar": "missed, with an error in a change of 2.7% among films, against a bar of 2% and 22% for predicting no change", "least_change_taken_as_resolved": "4%"}, "mean coordination number": {"bar": "missed, with an error in a change of 13% (15% among films), against a bar of 10% and 69% for predicting no change", "least_change_taken_as_resolved": "17%"}}}, "atoms_in_the_cell": {"Al": 8, "Hf": 11, "O": 61, "Sr": 11, "Ti": 8}, "density_g_per_cm3": 5.472, "youngs_modulus_gpa": 88.719, "mean_coordination": 5.763, "mean_bond_length_angstrom": 2.18, "formation_energy_ev_per_atom": -3.453, "static_dielectric_constant": 13.363, "refractive_index": 1.916, "tauc_gap_ev": 4.676, "bulk_modulus_gpa": 81.799, "shear_modulus_gpa": 33.625, "electronic_dielectric_constant": 3.555, "hse06_gap_between_levels_at_gamma_ev": 4.39, "failures": [], "structure_from_the_learned_potential": {"cubic_cell_side_angstrom": 11.121, "positions_angstrom": {"Al": [[1.131, 3.882, 7.904], [9.18, 3.857, 8.754], [8.587, 4.757, 5.573], [4.001, 1.393, 0.878], [9.784, 8.984, 8.895], [3.827, 7.852, 9.762], [3.22, 10.084, 5.573], [3.742, 3.357, 2.448]], "Hf": [[11.05, 10.481, 6.116], [2.2, 9.654, 1.112], [6.364, 3.502, 6.953], [6.458, 2.244, 9.944], [8.434, 10.463, 3.671], [6.006, 0.533, 6.444], [3.24, 3.267, 6.023], [6.995, 9.633, 9.658], [10.436, 1.275, 9.4], [4.631, 5.841, 1.378], [8.172, 0.754, 0.969]], "O": [[9.366, 10.501, 9.789], [10.362, 8.948, 7.266], [9.895, 9.147, 4.542], [5.134, 8.994, 9.464], [3.763, 10.798, 0.765], [8.197, 8.274, 8.751], [4.781, 4.666, 3.092], [2.498, 8.386, 10.714], [9.207, 5.0, 10.051], [2.429, 2.076, 1.588], [8.559, 2.236, 9.258], [7.287, 8.425, 0.225], [9.01, 6.592, 2.128], [9.047, 6.414, 5.15], [1.536, 5.27, 8.884], [6.981, 11.038, 2.288], [2.521, 2.695, 7.813], [10.569, 8.154, 10.187], [6.553, 10.042, 7.636], [5.484, 7.461, 2.434], [7.806, 8.437, 3.346], [4.524, 4.545, 6.736], [3.41, 7.855, 8.03], [6.718, 5.748, 0.979], [4.487, 6.406, 10.476], [1.196, 0.042, 2.325], [7.25, 2.548, 0.734], [10.739, 3.118, 8.333], [4.852, 2.131, 5.663], [6.866, 10.544, 4.936], [6.915, 0.283, 10.548], [0.67, 10.664, 11.099], [9.361, 10.225, 1.658], [4.049, 10.77, 6.983], [0.163, 2.429, 2.72], [0.204, 6.89, 3.666], [6.894, 4.548, 5.192], [2.652, 6.538, 4.631], [0.774, 1.188, 4.953], [0.466, 8.44, 1.498], [9.54, 0.42, 5.159], [3.798, 4.115, 0.811], [6.02, 7.341, 7.102], [10.008, 1.637, 0.415], [8.346, 4.462, 7.311], [4.493, 1.922, 10.412], [6.247, 4.042, 9.022], [2.508, 6.26, 1.858], [4.782, 1.918, 2.331], [0.218, 0.325, 7.868], [4.442, 8.789, 5.467], [1.412, 4.414, 6.227], [1.613, 9.493, 5.818], [9.689, 3.636, 4.713], [8.797, 1.472, 2.992], [3.255, 0.147, 4.262], [2.863, 8.896, 2.838], [1.1, 1.861, 10.339], [7.345, 1.991, 6.03], [5.857, 1.699, 8.093], [2.717, 3.057, 3.964]], "Sr": [[6.56, 2.612, 3.659], [7.057, 6.262, 9.582], [8.025, 8.469, 6.317], [3.74, 4.238, 9.513], [1.515, 7.038, 6.804], [5.111, 9.861, 3.061], [2.862, 0.549, 8.952], [8.77, 4.328, 1.098], [0.803, 4.581, 3.96], [0.869, 6.414, 10.922], [5.112, 6.327, 4.901]], "Ti": [[10.14, 1.939, 4.156], [9.572, 7.442, 3.722], [7.253, 7.422, 1.733], [1.988, 1.222, 3.555], [1.98, 7.34, 3.203], [4.939, 8.713, 7.324], [0.684, 1.393, 0.977], [10.499, 9.41, 0.458]]}}, "structure_relaxed_by_dft": {"cubic_cell_side_angstrom": 11.096, "positions_angstrom": {"Al": [[1.123, 3.864, 7.884], [9.156, 3.84, 8.736], [8.562, 4.754, 5.565], [3.983, 1.399, 0.865], [9.77, 8.945, 8.868], [3.818, 7.839, 9.739], [3.217, 10.049, 5.55], [3.726, 3.36, 2.44]], "Hf": [[11.031, 10.438, 6.097], [2.183, 9.629, 1.11], [6.328, 3.496, 6.932], [6.444, 2.25, 9.928], [8.422, 10.449, 3.672], [5.999, 0.534, 6.42], [3.223, 3.286, 6.001], [7.005, 9.621, 9.624], [10.409, 1.259, 9.384], [4.629, 5.827, 1.369], [8.134, 0.759, 0.976]], "O": [[9.313, 10.464, 9.743], [10.353, 8.901, 7.239], [9.887, 9.128, 4.537], [5.136, 8.962, 9.445], [3.73, 10.783, 0.738], [8.186, 8.237, 8.721], [4.782, 4.655, 3.083], [2.486, 8.36, 10.694], [9.189, 4.989, 10.027], [2.413, 2.079, 1.591], [8.532, 2.231, 9.248], [7.284, 8.419, 0.229], [8.995, 6.569, 2.121], [9.027, 6.405, 5.149], [1.531, 5.261, 8.851], [6.955, 11.039, 2.307], [2.514, 2.688, 7.789], [10.543, 8.127, 10.172], [6.554, 10.028, 7.622], [5.474, 7.443, 2.424], [7.798, 8.419, 3.335], [4.502, 4.561, 6.735], [3.39, 7.849, 8.014], [6.711, 5.729, 0.968], [4.48, 6.395, 10.451], [1.188, 0.041, 2.326], [7.226, 2.559, 0.75], [10.714, 3.096, 8.321], [4.838, 2.151, 5.673], [6.855, 10.488, 4.933], [6.89, 0.289, 10.528], [0.645, 10.632, 11.077], [9.325, 10.206, 1.664], [4.043, 10.741, 6.958], [0.155, 2.431, 2.714], [0.204, 6.872, 3.659], [6.871, 4.548, 5.181], [2.657, 6.503, 4.625], [0.775, 1.189, 4.942], [0.453, 8.427, 1.509], [9.525, 0.413, 5.151], [3.783, 4.107, 0.802], [6.004, 7.315, 7.099], [9.977, 1.625, 0.412], [8.33, 4.442, 7.293], [4.472, 1.931, 10.375], [6.234, 4.042, 8.998], [2.509, 6.248, 1.856], [4.757, 1.911, 2.324], [0.223, 0.297, 7.858], [4.445, 8.764, 5.447], [1.389, 4.402, 6.209], [1.615, 9.452, 5.781], [9.656, 3.646, 4.694], [8.786, 1.464, 2.99], [3.261, 0.146, 4.25], [2.864, 8.878, 2.831], [1.092, 1.849, 10.32], [7.331, 1.985, 5.987], [5.878, 1.688, 8.076], [2.707, 3.065, 3.954]], "Sr": [[6.548, 2.625, 3.62], [7.044, 6.255, 9.563], [7.997, 8.44, 6.299], [3.737, 4.24, 9.48], [1.499, 7.016, 6.789], [5.11, 9.838, 3.052], [2.869, 0.542, 8.928], [8.786, 4.308, 1.099], [0.786, 4.572, 3.95], [0.873, 6.389, 10.889], [5.115, 6.326, 4.885]], "Ti": [[10.111, 1.939, 4.164], [9.553, 7.426, 3.713], [7.245, 7.397, 1.725], [1.992, 1.219, 3.547], [1.985, 7.322, 3.208], [4.928, 8.695, 7.315], [0.674, 1.393, 0.989], [10.453, 9.378, 0.467]]}}, "run_times": ["melt and quench on the learned potential PET-MAD-S 1.6 (with VASP's single points, to correct its pressure), 6 runs (96 to 102 atoms): 7,700 to 10,337 s each on 4 vCPUs (AMD EPYC).", "r²SCAN+rVV10 relaxation in VASP, 6 runs (96 to 102 atoms): 389 to 2,246 s each on 16 vCPUs (AMD EPYC, Intel Xeon).", "r²SCAN response to a field in VASP, 4 runs (99 to 102 atoms): 1,329 to 2,145 s each on 16 vCPUs (AMD EPYC, Intel Xeon).", "r²SCAN+rVV10 force constants in VASP, 4 runs (99 to 102 atoms): 882 to 1,309 s each on 16 vCPUs (AMD EPYC, Intel Xeon).", "r²SCAN+rVV10 elastic constants in VASP, 6 runs (96 to 102 atoms): 1,088 to 1,919 s each on 16 vCPUs (AMD EPYC, Intel Xeon).", "HSE06 levels in VASP, 4 runs (99 to 102 atoms): 270 to 361 s each on 16 vCPUs (AMD EPYC).", "r²SCAN optical spectrum in VASP, 4 runs (99 to 102 atoms): 678 to 1,083 s each on 16 vCPUs (AMD EPYC)."]}